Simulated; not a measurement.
{"formula": "Y3FePd12", "space_group": "P4/mmm", "property": "altermagnetism and spin splitting", "method": {"name": "r²SCAN", "program": "dft", "known_error": "Its classing of a given order agreed with a second analysis for all 137 antiferromagnets in our tests, so it is as sure as the calculated order and structure."}, "notes": ["These values belong to the calculated collinear order, which may well not be the real one, and another order would have others.", "The remaining notes are on the crystal's structure and ground state.", "r²SCAN puts the magnetic metals Cr, Fe and Co too low in energy beside many of their compounds, so one that has been made can seem unstable, most of all where that element is among its competing phases.", "r²SCAN can give a metal moments that are too large, or that the real one lacks, and can choose the wrong order."], "caution": "The crystal's structure or ground state is in some doubt; see the notes after the results.", "structure": {"cell": {"a": 4.056, "c": 16.033}, "sites": [["Y", "1a", 0, 0, 0], ["Y", "2g", 0, 0, 0.2578], ["Fe", "1b", 0, 0, 0.5], ["Pd", "1c", 0.5, 0.5, 0], ["Pd", "1d", 0.5, 0.5, 0.5], ["Pd", "2h", 0.5, 0.5, 0.2581], ["Pd", "4i", 0, 0.5, 0.1291], ["Pd", "4i", 0, 0.5, 0.3885]], "relaxed_in": "r²SCAN", "starting_structure": "a calculated one from the Alexandria database"}, "values": {"is_altermagnet": false, "largest_spin_moment_within_a_sphere_μB": 3.62}, "ground_state": {"method": "r²SCAN", "program": "dft", "energy_above_hull_meV_per_atom": 19, "magnetic_order": "antiferromagnetic", "kind_of_order_is_decided_in_this_method": false}, "notes_on_the_results": {"notes": ["In the calculated order, spins are parallel out to 14.63 Å, and opposed in all of the Fe–Fe pairs at 16.03 Å and in none at 16.23 Å. The real crystal's pattern can be another.", "It isn't an altermagnet, since a translation takes one spin's atoms to the other's, which makes the two spins' bands the same at every k-point. None of the orders that were searched is one.", "The remaining notes are on the crystal's structure and ground state.", "The magnetic order is undecided, since the lowest states are too close to rank with confidence."]}}